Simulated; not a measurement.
{"material": "amorphous SiO₂/largely crystalline HfO₂ with an oxide layer of 50% Dy and 50% Sr", "family": "dipole layers between amorphous silica and largely crystalline hafnia", "design": {"dopant": "Dy", "codopant": "Sr", "share": 50}, "added_cations_1e14_per_cm2": {"Dy": 3.63, "Sr": 3.63}, "method": "Learned potentials made this structure. NEP89 quenched the two films, and PET-MAD relaxed them, and then, with every mass set to 25 u, melted the middle of the stack at 5000 K, held it at 3200 K for 4.5 ps, cooled it to 1400 K in 9 ps and then to 100 K, and relaxed it. r²SCAN in our DFT code at 500 eV (PAW, Γ point, dipole correction) then relaxed it for up to 12 steps, towards 0.12 eV/Å. Atoms tagged 0 stayed where the potentials put them, and those tagged 2 moved as one body. The undoped stacks' and crystalline oxides' values were calculated beforehand in our DFT code, with the same PAW files. A threshold shift is the vacuum step of a blank, which is the same stack with a layer of HfO₂, less this stack's. The learned potential is poor for open 4f shells, so it melted Y in place of Dy, and only the DFT relaxation tells the two apart. There Dy is trivalent, with its 4f electrons held in the core, so their levels are left out of the gap.", "check_against_measurements": "This method missed its check: for six elements, differences between mean shifts were 0.32 V off, where 0.25 was allowed and predicting no change gives 0.44. That supports a large change's direction, and not its size. The other quantities are unchecked. Measured with Dy alone, in other stacks: about −0.25 V from a 1 nm cap, of which an unknown share reached the interface (Van Elshocht et al., Journal of Vacuum Science and Technology B 27, 209, 2009). Measured with Sr alone, in other stacks: the most negative of five caps of unknown dose (Kirsch et al., Applied Physics Letters, 2008), whose shifts were 0.25 to 0.6 V in size (Sivasubramani et al., VLSI Symposium 2007).", "limits": "There is no silicon channel, gate metal or fixed charge, and the layer was put at the interface by hand. The potentials have no explicit long-range electrostatics. PET-MAD's energies favour large dipoles more than r²SCAN's do, so it probably exaggerates differences between layers. The slab's free faces can set its gap. The melt's height is fixed by an assumed volume for each oxide, which the added thickness mostly repeats.", "note": "This is one small glass. Its step scatters from glass to glass by 0.6 to 1.2 V, depending on the layer, so only the mean of many is a prediction. A state's shares are as our DFT code divides it among the atoms, and another division would give other shares.", "caution": "Some of these results are doubtful; see the notes after them.", "zero_of_the_shifts": "The blank only adds HfO₂ to HfO₂, which should shift nothing, yet its vacuum step lies 0.26 ± 0.05 V from that of the stack with no layer, for an unknown cause. So the zero of these shifts is unsure by about that much, and those from the blank were mostly more negative than the measured ones.", "threshold_shift_of_all_cells_V": {"mean": -0.905, "standard_error": 0.085, "cells": 127, "mean_from_the_stack_with_no_layer": -0.65}, "r2SCAN": {"vacuum_step_hafnia_less_silica_eV": -1.38, "slab_gap_eV": 3.622, "highest_filled_state_shares": {"Si": 0.0, "O": 0.95, "Hf": 0.03, "Dy": 0.01, "Sr": 0.01}, "lowest_empty_state_shares": {"Si": 0.0, "O": 0.42, "Hf": 0.58, "Dy": 0.0, "Sr": 0.0}, "threshold_shift_V": 0.139, "largest_force_left_eV_per_angstrom": 0.095, "dopants": {"Dy": {"effective_coordination_number": 5.63, "oxygen_bond_angstrom": 2.267, "share_of_its_oxygens_on_Si": 0.47, "share_of_its_oxygens_on_Hf": 0.58}, "Sr": {"effective_coordination_number": 5.15, "oxygen_bond_angstrom": 2.551, "share_of_its_oxygens_on_Si": 0.71, "share_of_its_oxygens_on_Hf": 0.38}}, "Si_O_Si_bridges": 40, "oxygens_on_one_Si": 16, "O_O_bonds": 0}, "structure_from_the_learned_potentials": {"cell_angstrom": [10.5, 10.5, 29.0], "elements": "Si Si O O O O Si Si O Si Si Si O O Si O O O O O Si Si Si O Si Si O O Si Si O Si O O O O O Si Si O O O O O O O O O O O Si O Si O O O Si O O O Si O O O O O O O O Si Si O O O O O Hf Hf Hf O O O Hf O O O O O Hf O Hf O Hf O O O O Hf O O Hf O Hf Hf Hf O O Hf Hf O Hf O O O O O Hf O O O O O Hf Hf Hf O Hf O Hf O O O O O O Hf O O O O O Hf O Hf O O Dy O Sr O Dy Dy O Sr Dy O O O O O Sr Sr", "tags": "111011101000100000101010100111110001000011100110010010100101111001100101112111111212122221212121122212221112112222121112212121122211112222221121111111111111111111", "positions_angstrom": [[1.134, 9.691, 14.5], [8.394, 0.832, 9.114], [1.99, 6.19, 9.864], [2.651, 1.291, 7.166], [6.933, 9.271, 16.557], [6.608, 8.91, 12.433], [6.033, 7.927, 16.503], [8.625, 1.405, 6.056], [6.171, 6.418, 11.654], [2.862, 2.906, 7.096], [1.826, 6.92, 8.449], [10.411, 3.842, 6.007], [10.452, 5.821, 16.335], [6.499, 3.457, 7.33], [7.624, 4.631, 7.374], [4.256, 3.054, 6.175], [7.015, 5.874, 6.55], [8.949, 10.359, 5.634], [3.399, 6.41, 14.325], [7.37, 8.236, 5.508], [10.325, 7.881, 12.413], [3.783, 0.12, 7.203], [3.744, 3.295, 10.069], [3.461, 9.398, 6.172], [7.242, 7.703, 11.666], [7.291, 8.768, 8.714], [8.755, 1.414, 7.7], [3.909, 9.814, 11.281], [6.01, 4.777, 11.704], [8.329, 3.813, 10.112], [10.441, 8.741, 13.84], [3.329, 7.744, 15.194], [2.096, 7.242, 5.303], [6.136, 8.044, 7.824], [7.091, 1.838, 5.57], [2.865, 2.006, 15.242], [9.135, 4.276, 6.919], [0.604, 6.722, 5.79], [6.324, 7.329, 6.361], [3.176, 3.6, 8.555], [1.08, 0.669, 13.816], [0.327, 8.894, 11.278], [7.934, 2.141, 9.982], [7.843, 4.937, 8.938], [9.776, 2.42, 5.425], [7.562, 8.012, 10.093], [1.201, 8.522, 8.854], [1.421, 3.504, 6.59], [3.222, 7.095, 7.626], [7.494, 4.164, 11.469], [3.409, 7.758, 6.148], [8.639, 8.682, 7.755], [3.335, 0.18, 10.078], [4.869, 7.239, 5.639], [4.108, 1.665, 10.13], [10.0, 7.893, 5.525], [8.78, 8.806, 6.107], [1.705, 0.307, 10.072], [7.026, 10.352, 8.962], [5.086, 4.178, 10.48], [1.408, 2.14, 14.5], [4.856, 8.333, 15.45], [9.876, 3.924, 10.383], [5.224, 0.85, 6.979], [3.758, 9.966, 8.664], [0.401, 2.451, 15.766], [2.694, 3.604, 11.19], [0.204, 5.249, 5.17], [0.657, 6.54, 7.408], [0.584, 9.64, 9.852], [5.748, 2.313, 6.458], [9.657, 10.455, 9.639], [8.625, 2.643, 19.82], [2.896, 4.406, 16.83], [7.728, 2.496, 23.825], [3.381, 9.319, 19.562], [9.629, 3.981, 16.262], [7.199, 5.97, 18.469], [7.447, 9.671, 18.544], [3.476, 5.956, 19.421], [5.319, 3.212, 15.657], [2.478, 6.001, 23.818], [9.761, 7.585, 19.746], [10.17, 2.499, 23.768], [9.132, 9.549, 19.971], [7.73, 5.995, 23.82], [2.471, 9.5, 23.822], [10.124, 7.752, 21.811], [8.874, 7.748, 23.397], [8.508, 4.45, 17.987], [6.288, 9.496, 22.297], [3.5, 2.558, 19.324], [8.875, 0.745, 23.4], [0.677, 5.926, 20.106], [7.401, 4.242, 22.008], [8.756, 7.353, 12.332], [8.27, 7.774, 18.326], [3.622, 0.747, 23.398], [4.874, 0.746, 21.813], [7.403, 0.744, 22.012], [1.979, 9.514, 17.82], [4.874, 7.745, 21.811], [3.622, 7.749, 23.395], [3.624, 4.248, 23.399], [9.888, 0.99, 19.711], [6.019, 0.859, 18.114], [2.7, 7.724, 16.694], [1.038, 6.001, 22.292], [4.482, 7.65, 19.771], [8.619, 5.898, 19.977], [6.288, 5.995, 22.296], [7.402, 7.747, 22.01], [4.874, 4.246, 21.814], [10.125, 0.747, 21.812], [0.828, 8.062, 18.631], [10.171, 6.0, 23.765], [4.611, 4.186, 19.708], [5.978, 6.075, 20.167], [0.989, 9.795, 16.08], [2.152, 7.751, 22.003], [2.153, 0.75, 22.006], [5.921, 2.464, 20.155], [6.287, 2.493, 22.298], [6.908, 3.284, 14.561], [1.035, 9.5, 22.292], [0.659, 2.55, 20.284], [7.275, 2.564, 18.28], [10.166, 9.5, 23.767], [1.039, 2.499, 22.294], [2.477, 2.5, 23.823], [7.879, 2.656, 16.336], [1.48, 3.465, 13.579], [8.53, 0.789, 18.193], [6.845, 6.546, 16.315], [4.913, 9.496, 23.765], [8.875, 4.244, 23.395], [4.919, 2.496, 23.771], [4.92, 6.0, 23.771], [7.723, 9.496, 23.83], [2.153, 4.249, 22.008], [3.47, 0.466, 17.64], [9.94, 4.239, 19.718], [10.125, 4.245, 21.809], [4.546, 0.749, 19.469], [6.052, 9.52, 20.082], [6.642, 1.548, 13.774], [3.615, 4.19, 14.797], [2.577, 8.892, 14.225], [6.087, 0.576, 11.702], [5.526, 7.683, 18.061], [0.952, 4.639, 11.576], [1.665, 5.924, 17.779], [0.813, 6.635, 12.514], [3.237, 7.559, 11.844], [2.134, 2.412, 17.477], [8.582, 4.556, 14.651], [0.522, 3.897, 18.059], [5.54, 4.34, 13.188], [5.964, 4.268, 18.265], [0.928, 0.535, 18.566], [5.166, 0.692, 15.692], [8.887, 7.017, 15.067]]}, "structure_after_r2SCAN": {"cell_angstrom": [10.5, 10.5, 29.0], "elements": "Si Si O O O O Si Si O Si Si Si O O Si O O O O O Si Si Si O Si Si O O Si Si O Si O O O O O Si Si O O O O O O O O O O O Si O Si O O O Si O O O Si O O O O O O O O Si Si O O O O O Hf Hf Hf O O O Hf O O O O O Hf O Hf O Hf O O O O Hf O O Hf O Hf Hf Hf O O Hf Hf O Hf O O O O O Hf O O O O O Hf Hf Hf O Hf O Hf O O O O O O Hf O O O O O Hf O Hf O O Dy O Sr O Dy Dy O Sr Dy O O O O O Sr Sr", "tags": "111011101000100000101010100111110001000011100110010010100101111001100101112111111212122221212121122212221112112222121112212121122211112222221121111111111111111111", "positions_angstrom": [[0.605, 9.778, 14.262], [8.381, 0.837, 9.11], [1.972, 6.167, 9.842], [2.651, 1.291, 7.166], [6.338, 9.377, 16.292], [6.692, 8.651, 12.651], [5.414, 8.053, 16.257], [8.625, 1.405, 6.056], [6.052, 6.383, 11.435], [2.862, 2.906, 7.096], [1.826, 6.92, 8.449], [10.411, 3.842, 6.007], [9.806, 5.977, 16.069], [6.499, 3.457, 7.33], [7.624, 4.631, 7.374], [4.256, 3.054, 6.175], [7.015, 5.874, 6.55], [8.949, 10.359, 5.634], [2.962, 6.483, 14.205], [7.37, 8.236, 5.508], [10.182, 7.748, 12.299], [3.783, 0.12, 7.203], [3.735, 3.264, 10.06], [3.461, 9.398, 6.172], [7.189, 7.559, 11.628], [7.291, 8.768, 8.714], [8.755, 1.414, 7.7], [3.929, 9.728, 11.258], [5.91, 4.75, 11.548], [8.268, 3.78, 10.1], [10.004, 8.703, 13.65], [2.748, 7.842, 15.01], [2.096, 7.242, 5.303], [6.136, 8.044, 7.824], [7.091, 1.838, 5.57], [2.25, 2.059, 15.06], [9.135, 4.276, 6.919], [0.604, 6.722, 5.79], [6.324, 7.329, 6.361], [3.176, 3.6, 8.555], [0.523, 0.74, 13.536], [0.184, 8.794, 11.191], [7.872, 2.122, 9.974], [7.843, 4.937, 8.938], [9.776, 2.42, 5.425], [7.496, 8.102, 10.131], [1.215, 8.512, 8.838], [1.421, 3.504, 6.59], [3.222, 7.095, 7.626], [7.421, 4.151, 11.446], [3.409, 7.758, 6.148], [8.639, 8.682, 7.755], [3.323, 0.134, 10.093], [4.869, 7.239, 5.639], [4.038, 1.631, 10.154], [10.0, 7.893, 5.525], [8.78, 8.806, 6.107], [1.692, 0.231, 10.135], [7.026, 10.352, 8.962], [5.125, 4.104, 10.275], [0.843, 2.209, 14.241], [4.239, 8.511, 15.232], [9.829, 3.834, 10.282], [5.224, 0.85, 6.979], [3.758, 9.966, 8.664], [-0.225, 2.593, 15.424], [2.762, 3.694, 11.223], [0.204, 5.249, 5.17], [0.657, 6.54, 7.408], [0.55, 9.606, 9.839], [5.748, 2.313, 6.458], [9.656, 10.468, 9.612], [7.878, 2.755, 19.521], [2.246, 4.478, 16.596], [6.944, 2.598, 23.543], [2.644, 9.402, 19.319], [9.013, 4.129, 16.003], [6.49, 6.063, 18.203], [6.74, 9.768, 18.295], [2.762, 6.063, 19.128], [4.746, 3.227, 15.427], [1.694, 6.103, 23.536], [9.035, 7.681, 19.461], [9.386, 2.601, 23.486], [8.398, 9.646, 19.702], [6.946, 6.097, 23.538], [1.687, 9.602, 23.54], [9.339, 7.854, 21.529], [8.09, 7.85, 23.115], [7.823, 4.598, 17.7], [5.503, 9.598, 22.015], [2.768, 2.667, 19.052], [8.091, 0.847, 23.118], [-0.061, 6.021, 19.814], [6.617, 4.345, 21.726], [8.696, 7.05, 12.123], [7.562, 7.868, 18.063], [2.838, 0.849, 23.116], [4.09, 0.848, 21.531], [6.619, 0.846, 21.73], [1.29, 9.608, 17.6], [4.09, 7.847, 21.529], [2.838, 7.851, 23.113], [2.84, 4.35, 23.117], [9.154, 1.092, 19.428], [5.317, 0.954, 17.844], [2.058, 7.82, 16.476], [0.254, 6.103, 22.01], [3.769, 7.752, 19.485], [7.88, 5.999, 19.729], [5.504, 6.097, 22.014], [6.618, 7.849, 21.728], [4.09, 4.348, 21.532], [9.341, 0.849, 21.53], [0.112, 8.156, 18.358], [9.386, 6.102, 23.483], [3.884, 4.287, 19.414], [5.238, 6.177, 19.888], [0.404, 9.958, 15.826], [1.368, 7.853, 21.721], [1.369, 0.852, 21.724], [5.169, 2.563, 19.882], [5.503, 2.595, 22.016], [6.363, 3.293, 14.362], [0.251, 9.602, 22.01], [-0.098, 2.658, 19.998], [6.573, 2.657, 17.968], [9.382, 9.602, 23.485], [0.254, 2.601, 22.012], [1.692, 2.602, 23.541], [7.343, 2.73, 16.11], [1.048, 3.515, 13.318], [7.819, 0.876, 17.92], [6.165, 6.645, 16.064], [4.128, 9.598, 23.483], [8.091, 4.346, 23.113], [4.134, 2.598, 23.489], [4.136, 6.102, 23.489], [6.939, 9.598, 23.548], [1.368, 4.351, 21.726], [2.773, 0.563, 17.412], [9.202, 4.346, 19.428], [9.34, 4.347, 21.527], [3.837, 0.859, 19.205], [5.309, 9.625, 19.818], [6.114, 1.531, 13.619], [3.05, 4.249, 14.623], [2.054, 8.993, 14.017], [6.122, 0.306, 11.682], [4.859, 7.838, 17.796], [0.904, 4.665, 11.37], [0.978, 6.017, 17.532], [0.764, 6.599, 12.43], [3.144, 7.481, 11.786], [1.428, 2.484, 17.225], [7.933, 4.688, 14.438], [-0.164, 4.002, 17.783], [5.228, 4.415, 12.964], [5.265, 4.363, 17.996], [0.215, 0.626, 18.317], [4.449, 0.739, 15.416], [8.196, 7.191, 14.793]]}, "notes_on_the_results": {"known_limit": "Where our DFT code holds a lanthanide's 4f shell in the core, it uses pslibrary's PAW files with an added f projector. That projector was set by agreement with VASP, so a repeat in VASP isn't wholly independent. "}, "run_times": ["melt and quench of 2 cells with the learned potential PET-MAD, 64 runs (162 atoms): 2,756 to 5,917 s each on 4 vCPUs (AMD EPYC, Intel Xeon).", "r²SCAN relaxation in our DFT code, 128 runs (162 atoms): 117 to 657 s each on 16 vCPUs (AMD EPYC, Intel Xeon).", "HSE06 single point in our DFT code, 3 runs (162 atoms): 577 to 1,061 s each on 16 vCPUs (AMD EPYC, Intel Xeon)."]}